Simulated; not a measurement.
{"formula": "La3Co7B2", "space_group": "C2/m", "property": "magnetic ground state among collinear orders", "method": {"name": "r²SCAN", "program": "dft", "known_error": "On metals of V to Ni other than oxides and halides in our tests, it told rightly whether a magnet has a net moment or is an antiferromagnet in 82 of 96, made strong magnets' net moments 14% too large on average, and gave moments to 13 of 22 that have no magnetic order. Its competing phases and elements may have used any of our builds. Put on one zero, their energies agreed within 0.13 meV per atom in nine of ten, but about one magnetic run in fifty ended in another state."}, "notes": ["The moments are spins alone, and a site's is that within a sphere whose radius is about 0.4 of its atom's shortest bond.", "A label such as La2 counts that element's sites, in the structure's order.", "Moments that are too large can reverse the polarisation's sign, as they do in iron.", "r²SCAN puts the magnetic metals Cr, Fe and Co too low in energy beside many of their compounds, so one that has been made can seem unstable, most of all where that element is among its competing phases.", "In our tests r²SCAN made most magnetic metals' net moments too large, a few by over half. A weak moment can be several times too large, and even a large one may not be real."], "caution": "Some of these results are doubtful; see the notes after them.", "values": {"magnetic_order": "ferrimagnetic", "kind_of_order_is_decided_in_this_method": true, "net_moment_μB_per_formula_unit": 3.47, "magnetisation_T": 0.24, "site_moments_μB": {"La2": -0.1, "Co1": 1.69, "Co3": 1.06, "Co2": -0.88}, "spin_polarisation_at_fermi_level_percent": -26, "list_of_orders": [{"order": "the ground state's order (spins opposed in 2/3 of the Co–Co pairs at 2.52 Å, 1/3 at 2.59 Å, 2/3 at 2.68 Å and none at 2.78 Å)", "energy_meV_per_magnetic_atom": -14.4}, {"order": "spins opposed in 2/3 of the Co–Co pairs at 2.52 Å, 1/3 at 2.59 Å, none at 2.68 Å and 1/3 at 2.78 Å (0.6 to 1.5 μB on Co)", "energy_meV_per_magnetic_atom": -12.8}, {"order": "spins opposed in none of the Co–Co pairs at 2.52 Å, none at 2.59 Å, 2/3 at 2.68 Å and 2/3 at 2.78 Å", "energy_meV_per_magnetic_atom": -4.0}, {"order": "spins opposed in none of the Co–Co pairs at 2.52 Å, none at 2.59 Å, none at 2.68 Å and all at 2.78 Å", "energy_meV_per_magnetic_atom": -2.9}, {"order": "parallel spins (0.5 to 1.5 μB on Co)", "energy_meV_per_magnetic_atom": 0}]}, "structure": {"cell": {"a": 9.286, "b": 5.143, "c": 7.898, "beta": 115.72}, "sites": [["La", "2a", 0, 0, 0], ["La", "4i", 0.1412, 0, 0.4364], ["Co", "2d", 0, 0.5, 0.5], ["Co", "4i", 0.4375, 0, 0.8089], ["Co", "8j", 0.1771, 0.2591, 0.8007], ["B", "4i", 0.3299, 0, 0.9897]], "relaxed_in": "r²SCAN", "starting_structure": "a guess, made by putting other elements into a known structure and scaling its cell"}, "ground_state": {"method": "r²SCAN", "program": "dft", "energy_above_hull_meV_per_atom": 119}, "notes_on_the_results": {"notes": ["By their coarse meshes of k-points, the list's energies can be several meV off.", "The polarisation is averaged over about 0.1 eV, and is negative since it favours the minority spin.", "The crystal's relaxation began in space group R-3m with 12 atoms in the primitive cell, and didn't keep that symmetry.", "Spins are parallel out to 2.55 Å, and opposed in all of the Co2–Co3 pairs at 2.57 Å and in none of the Co3–Co3 pairs at 2.67 Å.", "This is the lowest state found from 20 collinear starts. The list's distances and energies, per Co, are from rougher runs with fewer k-points, on the structure relaxed from parallel spins. With the two compared states relaxed and with the full k-points, this state lies 25 meV per Co below parallel spins. The list leaves out further states, from +0.6 up."]}}